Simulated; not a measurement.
{"formula": "Cs3PaU2O9", "space_group": "P-3m1", "property": "magnetic ordering temperature, exchange couplings and magnons", "method": {"name": "r²SCAN fit to collinear orders' energies, with a classical Monte Carlo", "program": "The DFT code and UppASD 6.0.2", "known_error": "Our tests had too few crystals with such spins to give its error."}, "notes": ["The couplings are from the energies of collinear orders, with the relaxed crystal held. 13 runs were made, in cells of up to 30 atoms. The k-meshes have 18 to 36 points.", "The Curie–Weiss temperature is much rougher than an ordering temperature, and can have the wrong sign where couplings compete.", "With the same couplings, quantum spins S would have mean-field and Curie–Weiss temperatures (S + 1)/S times as large as these classical ones.", "The remaining notes are on the crystal's structure and ground state.", "Few compounds of Pa have been made, so a missing competing phase is likelier than usual.", "A partly filled 5f shell has several states in r²SCAN, and a calculation can end in one that is up to 0.1 eV per atom above the lowest, with another gap and another ranking of the magnetic orders.", "The ground state's moments on uranium are the spins alone, without the orbital moments that spin–orbit coupling brings. The real moments on uranium, and their order, may be quite different, or they may vanish.", "r²SCAN puts the filled 5f levels of uranium too high and the empty ones too low, so the real gap may be much wider than r²SCAN's, as it was by 1.5 to 2 eV in our tests of three dioxides.", "With spin–orbit coupling a gap in r²SCAN is usually too narrow, so it needn't be nearer the real one than the gap without.", "r²SCAN can choose the wrong magnetic order, or give one to a crystal that really has none."], "caution": "Some of these results are doubtful; see the notes after them.", "values": {"neel_temperature_K": null}, "structure": {"cell": {"a": 6.223, "c": 7.622}, "sites": [["Cs", "1a", 0, 0, 0], ["Cs", "2d", "1/3", "2/3", 0.3327], ["Pa", "1b", 0, 0, 0.5], ["U", "2d", "1/3", "2/3", 0.8345], ["O", "3e", 0.5, 0, 0], ["O", "6i", 0.1676, 0.8324, 0.6679]], "relaxed_in": "r²SCAN", "starting_structure": "a calculated one from the Alexandria database"}, "ground_state": {"method": "r²SCAN", "program": "dft", "energy_above_hull_meV_per_atom": 2, "magnetic_order": "antiferromagnetic"}, "notes_on_the_results": {"notes": ["Because of the f moments of U, none of the figures below is given as a value.", "They are fitted to E = −Σ J e·e over pairs of unit vectors, so a positive J favours parallel spins. There are 6 couplings, out to 8.8 Å, which take in those of longer bonds. The fit misses the energies by 0.00 meV per spin, where those energies span 7.6 meV per spin. The spins are U 1.0 μB, by the orders' net moments. Spin–orbit coupling is left out, and the functional describes the f moments of U badly, so what follows may be far from the truth.", "The chief couplings in meV, each with the first atom's number of such neighbours and how their spins lie: U–U −2.48 (3 at 4.39 Å, opposed), 0.00 (9 at 6.23 Å, 33% opposed), −0.02 (5 at 7.62 Å, 60% opposed), −0.04 (3 at 8.81 Å, opposed).", "All of one atom's couplings add up to: U +7.60 meV. In such a sum each counts as positive where it favours this order. In the model, parallel spins lie 7.6 meV per spin above this order, with the structure held.", "In the model this order is stable against every small turn, so no spiral, canting or other order lies lower.", "In a classical Monte Carlo (UppASD) it orders at 14 K, against 29 K in mean field. The Curie–Weiss temperature is −29 K for these classical spins.", "Magnons, by UppASD's linear spin-wave theory without anisotropy: their band is 15 meV wide, and long waves travel at 6.1 km/s in the fastest direction and 1.9 in the slowest."]}, "run_times": {"this_property": ["r²SCAN single point, 2 runs (15 atoms, 36 k-points, spin-polarised): 13 to 19 s each on 4 vCPUs (Intel Xeon).", "r²SCAN single point, 11 runs (30 atoms, spin-polarised): from 8 s (18 k-points) to 41 s (24 k-points) on 16 vCPUs, summing to 3.5 min.", "UppASD, classical Heisenberg Monte Carlo temperature scan with the model's ground state and spin waves (2 spins and 20 couplings per cell, supercells of some thousands of spins): 14 s on 16 vCPUs (Intel Xeon).", "Together these used 62 vCPU-minutes."]}}